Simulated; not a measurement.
{"formula": "La12ZrIn3", "space_group": "P4/mmm", "property": "magnetic ground state among collinear orders", "method": {"name": "r²SCAN", "program": "dft", "known_error": "On metals with no moment on V to Ni or in an f shell in our tests, it told rightly whether a magnet has a net moment or is an antiferromagnet in 4 of 7, gave moments to 7 of 18 that have no magnetic order, and made weak magnets' moments several times too large. Its competing phases and elements may have used any of our builds. Put on one zero, their energies agreed within 0.13 meV per atom in nine of ten, but about one magnetic run in fifty ended in another state."}, "notes": ["The moments are spins alone, and a site's is that within a sphere whose radius is about 0.4 of its atom's shortest bond.", "A label such as La2 counts that element's sites, in the structure's order.", "The polarisation is averaged over about 0.1 eV."], "caution": "Some of these results are doubtful; see the notes after them.", "structure": {"cell": {"a": 5.066, "c": 20.438}, "sites": [["La", "1a", 0, 0, 0], ["La", "1b", 0, 0, 0.5], ["La", "2g", 0, 0, 0.2511], ["La", "4i", 0, 0.5, 0.1229], ["La", "4i", 0, 0.5, 0.375], ["Zr", "1c", 0.5, 0.5, 0], ["In", "1d", 0.5, 0.5, 0.5], ["In", "2h", 0.5, 0.5, 0.2519]], "relaxed_in": "r²SCAN", "starting_structure": "a calculated one from the Alexandria database"}, "values": {"magnetic_order": "ferrimagnetic", "kind_of_order_is_decided_in_this_method": false, "net_moment_μB_per_formula_unit": 0.38, "magnetisation_T": 0.009, "site_moments_μB": {"La2": -0.1, "La3": 0.11, "Zr": -0.06}, "spin_polarisation_at_fermi_level_percent": 4, "list_of_orders": [{"order": "weak moments", "energy_meV_per_magnetic_atom": 0}, {"order": "parallel spins (0.2 μB on Zr)", "energy_meV_per_magnetic_atom": 0.2}, {"order": "parallel spins", "energy_meV_per_magnetic_atom": 0.2}, {"order": "no moments", "energy_meV_per_magnetic_atom": 0.7}, {"order": "spins opposed in all of the Zr–Zr pairs at 5.07 Å (0.2 μB on Zr)", "energy_meV_per_magnetic_atom": 1.0}]}, "ground_state": {"method": "r²SCAN", "program": "dft", "energy_above_hull_meV_per_atom": 52}, "notes_on_the_results": {"notes": ["By their coarse meshes of k-points, the list's energies can be several meV off.", "The magnetic order is undecided, since the lowest states are too close to rank with confidence. One of them has opposed spins and no net moment, and the values are for another. Spins are parallel out to 5.07 Å, and opposed in all of the La2–La3 pairs at 5.09 Å and in all of the La3–Zr pairs at 6.26 Å. DFT often gives a metal weak moments that the real one lacks, so this one's may not be real.", "This is the lowest state found from 14 collinear starts. The list's distances and energies, per magnetic atom, are from rougher runs with fewer k-points, on the structure relaxed from parallel spins. With the full k-points, and relaxed only where that promised a gain, the best other state whose large spins aren't parallel (spins opposed in all of the pairs at 5.07 Å) lies 0.6 meV per magnetic atom higher. The atoms that count as magnetic here are 1/4 of the La and all of the Zr."]}}